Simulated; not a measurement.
{"formula": "TiNiSn", "space_group": "F-43m", "property": "surface energy and band edges", "of": {"face": "(1 1 0)", "termination": "TiNiSn, with TiNiSn at 2.09 Å beneath it as cut"}, "method": {"name": "r²SCAN on a slab, with HSE06 for the band edges that are marked so", "program": "dft", "known_error": "In our tests on ten faces, ionisation energies were on average 0.4 eV off in HSE06 and 0.8 in r²SCAN, and up to 1.1 and 1.7 too low (MgO), and seven faces' affinities 0.3 and 0.4 eV off on average, and up to 0.9 and 1.2; the surface energy is untested."}, "notes": ["The slab has no spin, so any moment that Ni would take up at the face is left out.", "The band edges are the crystal's own, and leave out the face's states in the gap.", "The cut breaks 16.2 Ti–Sn (2.95 Å), 8.1 Ni–Sn (2.56 Å) and 8.1 Ti–Ni (2.56 Å) bonds per nm², for the two new faces together.", "The slab is bare and stoichiometric. A learned potential (PET-OMat) chose its cut and starting positions, from which r²SCAN relaxed it, with its middle held. A reconstruction may have been missed.", "The values leave out spin–orbit coupling.", "The remaining notes are on the crystal's structure and ground state.", "In an intermetallic compound, boride, carbide or silicide of a transition metal, the gap in r²SCAN can be too wide as well as too narrow."], "caution": "The crystal's structure or ground state is in some doubt; see the notes after the results.", "values": {"surface_energy_J_per_m2": 2.03, "ionisation_energy_eV": 4.67, "electron_affinity_eV": 4.12, "ionisation_energy_hse06_eV": 4.74, "electron_affinity_hse06_eV": 4.15, "gap_at_face_eV": 0.22, "filled_surface_states_above_valence_top_eV": 0.18, "empty_surface_states_below_conduction_bottom_eV": 0.15, "tensile_surface_stress_averaged_over_directions_N_per_m": 1.1, "outer_atoms_move_out_from_slab_middle_A": {"Ti": -0.15, "Ni": -0.16, "Sn": 0.18}}, "structure": {"cell": {"a": 5.905}, "sites": [["Ti", "4a", 0, 0, 0], ["Ni", "4c", 0.25, 0.25, 0.25], ["Sn", "4b", 0.5, 0.5, 0.5]], "relaxed_in": "r²SCAN", "starting_structure": "a calculated one from the Materials Project", "slab": {"atoms": 30, "thickness_A": 20.9, "surface_cell": {"a": 4.18, "b": 5.91, "gamma": 90.0}}}, "ground_state": {"method": "r²SCAN", "program": "dft", "energy_above_hull_meV_per_atom": 0, "magnetic_order": "none"}, "notes_on_the_results": {"notes": ["The remaining notes are on the crystal's structure and ground state.", "Learned potentials relaxed some other structures of this formula and put them higher, and DFT didn't calculate them, so one may still be lower."]}, "run_times": {"this_property": ["The learned potential PET-OMat, first guess at the structure, which DFT may not use (3 atoms): 13 s on 4 vCPUs (AMD EPYC).", "The learned potential PET-OMat, screening and relaxations of candidate slabs, 3 runs (at most 128 atoms): from 25 s (1 face) to 74 s (7 faces) on 16 vCPUs, summing to 2.1 min.", "r²SCAN single point, 14 runs: from 9 s (3 atoms, 490 k-points) to 77 s (21 atoms, 35 k-points, cell with vacuum) on 4 vCPUs, summing to 8.8 min.", "r²SCAN single point, 6 runs (cell with vacuum): from 18 s (15 atoms, 169 k-points) to 1.9 min (42 atoms, 100 k-points) on 16 vCPUs (AMD EPYC), summing to 4.8 min.", "r²SCAN relaxation in a fixed cell (15 atoms, 36 k-points, cell with vacuum, 4 steps): 41 s on 4 vCPUs (Intel Xeon Platinum 8259CL).", "r²SCAN relaxation in a fixed cell, 9 runs (cell with vacuum): from 13 s (15 atoms, 36 k-points, 4 steps) to 52 s (42 atoms, 49 k-points, 2 steps) on 16 vCPUs (AMD EPYC), summing to 4.0 min.", "r²SCAN single point with band energies, 3 runs (cell with vacuum): from 23 s (21 atoms, 49 k-points, bands at 16 k-points) to 98 s (42 atoms, 100 k-points, bands at 28 k-points) on 16 vCPUs (AMD EPYC), summing to 3.3 min.", "r²SCAN single point with band energies (3 atoms, 7×7×7 k-mesh, bands at 1 k-point): 5 s on 4 vCPUs (AMD EPYC).", "HSE06 single point with band energies (3 atoms, 7×7×7 k-mesh, bands at 4 k-points): 9 s on 16 vCPUs (AMD EPYC).", "HSE06 single point, 4 runs (cell with vacuum): from 2.9 min (15 atoms, 16 k-points) to 38 min (30 atoms, 16 k-points) on 16 vCPUs, summing to 56 min.", "Together these used 19 vCPU-hours.", "These runs were for 4 cuts of its faces together."]}}